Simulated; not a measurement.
{"formula": "Sr6AlRu2O12", "space_group": "C2/m", "property": "electric field gradients and quadrupole couplings", "method": {"name": "r²SCAN", "program": "dft", "known_error": "In our tests on 74 crystals, none a known magnet or with a U, 83 quadrupole couplings lay typically 10% from the measured ones, but small ones can be far off, and in four salts with nearly degenerate d orbitals Fe's Mössbauer splittings were mostly 1.6 to 3 times too large."}, "notes": ["The gradients are for atoms at rest. Vzz is the tensor's principal value of largest size. A coupling is the size of eQVzz/h, for the isotope's tabulated quadrupole moment Q (Stone, IAEA, INDC(NDS)-0833, 2021). A site's number counts its element's sites in the structure's order.", "The gradients are those of the magnetic state, whose order, uneven filling of the orbitals or slight distortion can give a site a gradient or an asymmetry that the structure's symmetry forbids. Where it makes a site's atoms differ, the largest is given. An NQR line leaves out the hyperfine field of that order, which would split it.", "The remaining notes are on the crystal's structure and ground state.", "Without a U, r²SCAN can turn an insulating oxide or halide with moments into a metal.", "r²SCAN can give a metal moments that are too large, or that the real one lacks, and can choose the wrong order."], "caution": "Some of these results are doubtful; see the notes after them.", "structure": {"cell": {"a": 16.469, "b": 5.469, "c": 6.824, "beta": 113.68}, "sites": [["Sr", "4i", 0.1144, 0, 0.7065], ["Sr", "4i", 0.2106, 0, 0.2863], ["Sr", "4i", 0.4521, 0, 0.7139], ["Al", "2a", 0, 0, 0], ["Ru", "4i", 0.3353, 0, 0.0003], ["O", "4e", 0.25, 0.25, 0], ["O", "4i", 0.0519, 0, 0.3106], ["O", "4i", 0.2807, 0, 0.681], ["O", "4i", 0.3868, 0, 0.3183], ["O", "8j", 0.0816, 0.2475, -0.0004]], "relaxed_in": "r²SCAN", "starting_structure": "a guess, made by putting other elements into another crystal's structure, and relaxing or resizing it with learned potentials"}, "values": {"sites": {"Sr1": {"Vzz_1e21_V_per_m2": -4.59, "asymmetry": 0.2, "isotope": "87Sr", "quadrupole_coupling_size_MHz": 33.9, "highest_NQR_line_MHz": 5.62}, "Sr2": {"Vzz_1e21_V_per_m2": -3.23, "asymmetry": 0.36, "isotope": "87Sr", "quadrupole_coupling_size_MHz": 23.8, "highest_NQR_line_MHz": 3.93}, "Sr3": {"Vzz_1e21_V_per_m2": 3.27, "asymmetry": 0.74, "isotope": "87Sr", "quadrupole_coupling_size_MHz": 24.1, "highest_NQR_line_MHz": 3.84}, "Al": {"Vzz_1e21_V_per_m2": -1.72, "asymmetry": 0.05, "Vzz_axis": "towards a neighbouring O", "isotope": "27Al", "quadrupole_coupling_size_MHz": 6.11, "highest_NQR_line_MHz": 1.83}, "Ru": {"Vzz_1e21_V_per_m2": 2.68, "asymmetry": 0.92, "isotope": "101Ru", "quadrupole_coupling_size_MHz": 29.8, "highest_NQR_line_MHz": 7.97}, "O1": {"Vzz_1e21_V_per_m2": 9.32, "asymmetry": 0.01, "isotope": "17O", "quadrupole_coupling_size_MHz": 5.77, "highest_NQR_line_MHz": 1.73}, "O2": {"Vzz_1e21_V_per_m2": 1.28, "asymmetry": 0.06, "isotope": "17O", "quadrupole_coupling_size_MHz": 0.794, "highest_NQR_line_MHz": 0.238}, "O3": {"Vzz_1e21_V_per_m2": 5.39, "asymmetry": 0.07, "isotope": "17O", "quadrupole_coupling_size_MHz": 3.34, "highest_NQR_line_MHz": 1.0}, "O4": {"Vzz_1e21_V_per_m2": 5.52, "asymmetry": 0.14, "isotope": "17O", "quadrupole_coupling_size_MHz": 3.42, "highest_NQR_line_MHz": 1.02}, "O5": {"Vzz_1e21_V_per_m2": 8.25, "asymmetry": 0.07, "isotope": "17O", "quadrupole_coupling_size_MHz": 5.11, "highest_NQR_line_MHz": 1.53}}}, "ground_state": {"method": "r²SCAN", "program": "dft", "energy_above_hull_meV_per_atom": 1, "magnetic_order": "antiferromagnetic", "kind_of_order_is_decided_in_this_method": false}, "notes_on_the_results": {"notes": ["By Löwdin's projections, Al's p orbital along the axis of Vzz holds 0.46 electrons, and the two across it 0.44 each on average. These counts move charge from anions to cations, so they compare only between sites with like neighbours, and to about 0.03 electron. In our tests an imbalance of under 0.2 electron followed the gradient poorly.", "At Sr1, Sr2, Sr3, Ru, O1, O2, O3, O4 and O5, a coarser mesh of k-points may change the gradient by up to a quarter, or by 0.04 × 10²¹ V/m² where it is small.", "Where the asymmetry is near 1, Vzz's sign and axis say little.", "The remaining notes are on the crystal's structure and ground state.", "The magnetic order is undecided, since the lowest states are too close to rank with confidence.", "The ground state leaves out spin–orbit coupling, which is strong on Ru, and can change or remove the moments, and with them the order and any gap."]}, "run_times": {"this_property": ["r²SCAN single point with electric field gradients, 2 runs (42 atoms, spin-polarised): 51 s (100 k-points) and 86 s (192 k-points) on 16 vCPUs (AMD EPYC).", "r²SCAN single point (42 atoms, 168 k-points, spin-polarised): 2.0 min on 16 vCPUs (AMD EPYC).", "Together these used 68 vCPU-minutes."]}}